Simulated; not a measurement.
{"material": "Two layers of GaSe-type AlTe, antiparallel", "series": ["One layer on GaSe-type AlTe, antiparallel, on a common lattice: the upper layer changes", "GaSe-type AlTe on one layer, antiparallel, on a common lattice: the lower layer changes", "Bilayers of one compound, of GaSe's type, with a centre of inversion: the compound changes"], "method": "Plane-wave PAW DFT in VASP, with static nuclei and a dipole correction, for a free-standing stack. It's relaxed in r²SCAN+rVV10 at 380 eV and 12×12 k-points, and again in each of rev-vdW-DF2, optB86b-vdW and LDA, on that method's own lattice. The lattice is the lone layer's. HSE06-D3(BJ) gives single points on the r²SCAN+rVV10 structures, at 350 eV and 6×6 k-points. Levels are generalised Kohn–Sham ones, on the mesh and the lines of symmetry, or for HSE06 on its mesh and at the main method's edges and valleys. Spin–orbit coupling is left out unless it's named, and starts with spin were tried in r²SCAN+rVV10. Each layer's type of structure is assumed, and it may never have been made in that form. The whole upper layer is shifted along the cell's long diagonal, and at each shift only its mean place in the plane is held. Each stacking keeps its symmetry, which in the hollows is threefold. Barriers and stresses are read from a Fourier series through those energies and slopes. Real bilayers switch by moving their walls, so the barrier gives no coercive field. The FFT grids are set by hand, so that compared runs share them, and VASP warns wherever one is under its accurate size.", "definitions": "In the eclipsed stacking the facing anions lie over each other, and the hollow ones are a third and two thirds of the cell's long diagonal from it. A stacking's letters are its planes' sites from the bottom, with capitals for the anions and a space between layers. Two layers are parallel if the sites run the same way from the first plane of each to its second. The binding energy is against the layers alone on the same lattice, per area of one interface, and a spacing is between the facing planes of atoms.", "known_errors": ["Against measurements, r²SCAN+rVV10's mean absolute error, as a share of their mean, is 16% for the steps of BN's and four dichalcogenides' parallel stacks of 2 to 6 layers (chiefly Wang et al., arXiv:2108.07659, and Cao et al., arXiv:2407.20303; 14 values, mostly too low; 18% in changes between like cases, with 13 of 16 the right way; mark met); 2.8% for a BN bilayer's steps up to 1.7 GPa (arXiv:2609.30491; 5 values, mostly too high; 13% in changes between like cases, with 10 of 10 the right way; mark met); 6% for the splittings at K between the layers of WSe₂ (2 values; 36% in changes between like cases, with 1 of 1 the right way; mark met); 7% for bilayers' shear modes (10 values, mostly too low; 29% in changes between like cases, with 4 of 4 the right way; mark met); 6% for their breathing modes (7 values, mostly too low; 48% in changes between like cases, with 5 of 5 the right way; mark met); 51% for a shear wall's width in WS₂ (Weston et al., arXiv:1911.12664, who don't define it; 1 value, too high; mark missed); 0.3% for hexagonal layers' lattice constants, against their bulk crystals' (11 values, mostly too high; 2.2% in changes between like cases, with 53 of 53 the right way; mark met); 1.6% for the distances between layers' middles, against their bulk crystals' (13 values, mostly too high; 3.4% in changes between like cases, with 67 of 67 the right way; mark met). The marks are our own, and were set beforehand.", "Barriers and binding energies weren't checked against measurements. In an early sample of these bilayers, the bridge's energy differs from the RPA's by 6% (40 cases, and 30% at worst) in r²SCAN+rVV10, and by 77% (40 cases, mostly above, and 124% at worst) in HSE06-D3(BJ). Neither the RPA nor HSE06-D3(BJ) has its own spacings, on which that energy depends steeply.", "The LDA has no long-range dispersion. Its binding energies in an early sample of bilayers differ from r²SCAN+rVV10's by 34% (144 cases, mostly below, and 50% at worst).", "In an early sample, Quantum ESPRESSO differs from VASP by 7% (47 cases, mostly below, and at worst −9.9 against +1.9 mV) in the step, and 11% (56 cases, mostly below, and 18% at worst) in the bridge's energy. Each such percentage is the sum of the differences' sizes over the sum of the values'. A later case can differ by more than the sample's worst.", "A Janus layer's own step differs between the codes through Quantum ESPRESSO's potentials, which were made for PBE. In one MoSSe layer its step is 11% under VASP's with PseudoDojo's and 5% over with SG15's, while harder potentials move VASP's by under 2%.", "Band edges and gaps weren't checked against measurements. These methods' gaps, HSE06's included, are usually under a free layer's quasiparticle gap."], "layers_from_the_bottom": [{"layer": "GaSe-type AlTe", "structure": "of GaSe's type", "r²SCAN+rVV10": {"own_lattice_constant_A": 4.077, "strain_percent": 0.0, "size_of_its_own_step_V": 0.0}}], "symmetry": "The pair has a centre of inversion at every shift, so no stacking has a dipole, and it isn't a sliding ferroelectric.", "lattice_constant_A": {"r²SCAN+rVV10": 4.077, "rev-vdW-DF2": 4.087, "optB86b-vdW": 4.08, "LDA": 4.025}, "binding_energy_in_the_lower_hollow_meV_per_A2": {"r²SCAN+rVV10": 13.63, "LDA": 8.96}, "stackings": {"first hollow": {"sites": "AbbA BaaB", "spacing_A": {"r²SCAN+rVV10": 3.628, "rev-vdW-DF2": 3.51, "optB86b-vdW": 3.51, "LDA": 3.388}, "upward_force_left_on_the_upper_layer_eV_per_A_per_cell": {"HSE06-D3(BJ)": -0.105}, "shear_mode_of_rigid_layers_per_cm": {"r²SCAN+rVV10": 12.3, "optB86b-vdW": 13.0, "LDA": 13.7}, "breathing_mode_of_rigid_layers_per_cm": {"r²SCAN+rVV10": 23.7, "rev-vdW-DF2": 25.0, "optB86b-vdW": 25.0, "LDA": 25.6}, "gap_eV": {"r²SCAN+rVV10": 1.608, "rev-vdW-DF2": 1.402, "rev-vdW-DF2 with spin–orbit coupling": 1.315, "optB86b-vdW": 1.417, "LDA": 1.204, "HSE06": 1.989}, "valence_and_conduction_edges_against_the_vacuum_above_eV": {"r²SCAN+rVV10": [-5.253, -3.645], "rev-vdW-DF2": [-5.234, -3.832], "rev-vdW-DF2 with spin–orbit coupling": [-5.153, -3.838], "optB86b-vdW": [-5.204, -3.787], "LDA": [-5.182, -3.978], "HSE06": [-5.476, -3.487]}, "their_places": {"r²SCAN+rVV10": ["0.12 of the way from Γ to K, with 50% and 50% on the layers from the bottom", "K, with 50% and 50% on the layers from the bottom"], "rev-vdW-DF2 with spin–orbit coupling": ["0.08 of the way from Γ to K, with 50% and 50% on the layers from the bottom", "K, with 50% and 50% on the layers from the bottom"], "HSE06": ["0.12 of the way from Γ to K, with 50% and 50% on the layers from the bottom", "M, with 50% and 50% on the layers from the bottom"]}}, "second hollow": {"sites": "AbbA CbbC", "energy_over_the_first_hollow_meV_per_cell": {"r²SCAN+rVV10": 2.9, "rev-vdW-DF2": -0.79, "optB86b-vdW": -0.46, "LDA": 2.97, "HSE06-D3(BJ)": -2.18}, "spacing_A": {"r²SCAN+rVV10": 3.607, "rev-vdW-DF2": 3.452, "optB86b-vdW": 3.457, "LDA": 3.329}, "upward_force_left_on_the_upper_layer_eV_per_A_per_cell": {"HSE06-D3(BJ)": -0.11}, "shear_mode_of_rigid_layers_per_cm": {"r²SCAN+rVV10": 12.4, "optB86b-vdW": 13.9, "LDA": 14.6}, "breathing_mode_of_rigid_layers_per_cm": {"r²SCAN+rVV10": 22.1, "rev-vdW-DF2": 23.5, "optB86b-vdW": 23.5, "LDA": 23.4}, "gap_eV": {"r²SCAN+rVV10": 1.673, "rev-vdW-DF2": 1.416, "rev-vdW-DF2 with spin–orbit coupling": 1.336, "optB86b-vdW": 1.443, "LDA": 1.275, "HSE06": 2.024}, "valence_and_conduction_edges_against_the_vacuum_above_eV": {"r²SCAN+rVV10": [-5.239, -3.566], "rev-vdW-DF2": [-5.204, -3.788], "rev-vdW-DF2 with spin–orbit coupling": [-5.126, -3.79], "optB86b-vdW": [-5.176, -3.733], "LDA": [-5.146, -3.871], "HSE06": [-5.463, -3.439]}, "their_places": {"r²SCAN+rVV10": ["0.12 of the way from Γ to K, with 50% and 50% on the layers from the bottom", "0.91 of the way from Γ to M, with 50% and 50% on the layers from the bottom"], "rev-vdW-DF2 with spin–orbit coupling": ["0.08 of the way from Γ to K, with 50% and 50% on the layers from the bottom", "0.96 of the way from Γ to M, with 50% and 50% on the layers from the bottom"], "HSE06": ["0.12 of the way from Γ to K, with 50% and 50% on the layers from the bottom", "0.91 of the way from Γ to M, with 50% and 50% on the layers from the bottom"]}}, "bridge": {"sites": "midway between the hollows", "energy_over_the_first_hollow_meV_per_cell": {"r²SCAN+rVV10": 16.86, "LDA": 19.41, "HSE06-D3(BJ)": 26.06}, "spacing_A": {"r²SCAN+rVV10": 3.753, "LDA": 3.517}, "upward_force_left_on_the_upper_layer_eV_per_A_per_cell": {"HSE06-D3(BJ)": -0.104}}, "eclipsed": {"sites": "AbbA AccA", "energy_over_the_first_hollow_meV_per_cell": {"r²SCAN+rVV10": 74.56, "LDA": 69.91, "HSE06-D3(BJ)": 126.52}, "spacing_A": {"r²SCAN+rVV10": 4.352, "rev-vdW-DF2": 4.211, "optB86b-vdW": 4.202, "LDA": 4.17}, "upward_force_left_on_the_upper_layer_eV_per_A_per_cell": {"HSE06-D3(BJ)": -0.084}}}, "sliding_between_the_hollows": {"methods_agree_on_the_lower_hollow": "no", "barrier_from_the_lower_hollow_meV_per_cell": {"r²SCAN+rVV10": 16.94, "LDA": 19.57}, "barrier_from_the_lower_hollow_meV_per_A2": {"r²SCAN+rVV10": 1.177, "LDA": 1.395}, "barrier_from_the_higher_hollow_meV_per_cell": {"r²SCAN+rVV10": 14.04, "LDA": 16.6}, "largest_shear_stress_out_of_the_lower_hollow_MPa": {"r²SCAN+rVV10": 240.0, "LDA": 283.0}}, "r²SCAN+rVV10_along_the_long_diagonal": {"shift_from_the_eclipsed_stacking_A": [0.0, 1.177, 2.354, 2.943, 3.531, 4.12, 4.708, 5.885], "energy_meV_per_cell": [74.56, 46.85, 0.0, 9.06, 16.86, 11.54, 2.9, 48.01], "spacing_A": [4.352, 4.04, 3.628, 3.687, 3.753, 3.675, 3.607, 4.044]}, "r²SCAN+rVV10_structure_in_the_first_hollow": {"cell_A": [[3.5312, -2.0387, 0.0], [3.5312, 2.0387, 0.0], [0.0, 0.0, 28.0]], "fractional_positions": {"Te": "0.0000 0.0000 0.2530; 0.0000 0.0000 0.4352; 0.3333 0.3333 0.5648; 0.3333 0.3333 0.7470", "Al": "0.3333 0.3333 0.2983; 0.3333 0.3333 0.3898; 0.0000 0.0000 0.6102; 0.0000 0.0000 0.7017"}}, "run_times": ["r²SCAN+rVV10 relaxation in VASP, 3 runs (4 atoms): 98 to 264 s each on 8 vCPUs (AMD EPYC).", "r²SCAN+rVV10 relaxation in VASP, 3 runs (8 atoms): 309 to 487 s each on 16 vCPUs (AMD EPYC, Intel Xeon).", "r²SCAN+rVV10 relaxation in VASP, 6 runs (8 atoms): 283 to 417 s each on 32 vCPUs (AMD EPYC, Intel Xeon).", "r²SCAN+rVV10 single point and bands in VASP, 2 runs (8 atoms): 172 to 196 s each on 32 vCPUs (AMD EPYC, Intel Xeon).", "r²SCAN+rVV10 single points in VASP, 2 runs (8 atoms): 467 to 485 s each on 16 vCPUs (AMD EPYC, Intel Xeon).", "rev-vdW-DF2 relaxation in VASP, 5 runs (4 to 8 atoms): 54 to 236 s each on 8 vCPUs (AMD EPYC, Intel Xeon).", "rev-vdW-DF2 relaxation in VASP, 5 runs (8 atoms): 195 to 228 s each on 16 vCPUs (AMD EPYC, Intel Xeon).", "rev-vdW-DF2 single point and bands in VASP, 2 runs (8 atoms): 108 to 109 s each on 16 vCPUs (AMD EPYC, Intel Xeon).", "rev-vdW-DF2 single point and bands with spin–orbit coupling in VASP, 2 runs (8 atoms): 253 to 314 s each on 32 vCPUs (AMD EPYC).", "rev-vdW-DF2 single points in VASP, 2 runs (8 atoms): 268 to 493 s each on 8 vCPUs (AMD EPYC).", "optB86b-vdW relaxation in VASP, 5 runs (4 to 8 atoms): 59 to 835 s each on 8 vCPUs (AMD EPYC).", "optB86b-vdW relaxation in VASP, 5 runs (8 atoms): 136 to 251 s each on 16 vCPUs (AMD EPYC, Intel Xeon).", "optB86b-vdW single point and bands in VASP, 2 runs (8 atoms): 63 to 85 s each on 16 vCPUs (AMD EPYC, Intel Xeon).", "optB86b-vdW single points in VASP, 2 runs (8 atoms): 257 to 397 s each on 8 vCPUs (AMD EPYC, Intel Xeon).", "LDA relaxation in VASP, 5 runs (4 to 8 atoms): 32 to 294 s each on 8 vCPUs (AMD EPYC).", "LDA relaxation in VASP, 5 runs (8 atoms): 97 to 160 s each on 16 vCPUs (AMD EPYC, Intel Xeon).", "LDA single point and bands in VASP, 2 runs (8 atoms): 64 to 121 s each on 16 vCPUs (AMD EPYC).", "LDA single points in VASP, 2 runs (8 atoms): 268 to 305 s each on 8 vCPUs (AMD EPYC).", "HSE06-D3(BJ) single point in VASP, 4 runs (8 atoms): 202 to 490 s each on 32 vCPUs (AMD EPYC).", "r²SCAN+rVV10 single points with spin in VASP, 2 runs (8 atoms): 507 to 669 s each on 16 vCPUs (AMD EPYC, Intel Xeon).", "r²SCAN+rVV10 single points of the layers, together and alone, in VASP, 2 runs (8 atoms): 220 to 274 s each on 16 vCPUs (AMD EPYC, Intel Xeon)."]}